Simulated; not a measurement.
{"formula": "Ca3In2Si3O12", "space_group": "Ia-3d", "property": "electric field gradients and quadrupole couplings", "method": {"name": "r²SCAN", "program": "dft", "known_error": "In our tests on 74 crystals, 83 quadrupole couplings of various elements lay typically 10% from the measured ones, and within 25% four times in five, though small ones can be far off."}, "notes": ["The gradients are for atoms at rest. Vzz is the tensor's principal value of largest size. A coupling is the size of eQVzz/h, for the isotope's tabulated quadrupole moment Q (Stone, IAEA, INDC(NDS)-0833, 2021).", "Spin–orbit coupling is left out, which can move the gradients at and beside In. In our tests it moved some heavy elements' by next to nothing, and Bi's in Bi₂Se₃ by over half.", "The remaining notes are on the crystal's structure and ground state.", "The gap in r²SCAN is typically 20 to 30% too narrow, by our tests."], "structure": {"cell": {"a": 12.331}, "sites": [["Ca", "24c", 0.125, 0, 0.25], ["In", "16a", 0, 0, 0], ["Si", "24d", 0.375, 0, 0.25], ["O", "96h", 0.0404, 0.0528, 0.6611]], "relaxed_in": "r²SCAN", "starting_structure": "a calculated one from the Materials Project"}, "values": {"sites": {"Ca": {"Vzz_1e21_V_per_m2": -3.25, "asymmetry": 0.43, "isotope": "43Ca", "quadrupole_coupling_size_MHz": 3.2, "highest_NQR_line_MHz": 0.673}, "In": {"Vzz_1e21_V_per_m2": 4.28, "asymmetry": 0.0, "Vzz_axis": "along ⟨111⟩", "isotope": "115In", "quadrupole_coupling_size_MHz": 79.9, "highest_NQR_line_MHz": 13.3}, "Si": {"Vzz_1e21_V_per_m2": -1.76, "asymmetry": 0.0}, "O": {"Vzz_1e21_V_per_m2": 6.87, "asymmetry": 0.53, "isotope": "17O", "quadrupole_coupling_size_MHz": 4.25, "highest_NQR_line_MHz": 1.22}}}, "ground_state": {"method": "r²SCAN", "program": "dft", "energy_above_hull_meV_per_atom": 0, "magnetic_order": "none"}, "notes_on_the_results": {"notes": ["Among the atoms of In, Vzz lies along 4 different directions.", "By Löwdin's projections, In's p orbital along the axis of Vzz holds 0.40 electrons, and the two across it 0.40 each on average. These counts move charge from anions to cations, so they compare only between sites with like neighbours, and to about 0.03 electron. In our tests an imbalance of under 0.2 electron followed the gradient poorly."]}, "run_times": {"this_property": ["r²SCAN single point with electric field gradients (80 atoms, 4×4×4 k-mesh): 23 s on 16 vCPUs (AMD EPYC).", "r²SCAN single point (80 atoms, 4×4×4 k-mesh): 35 s on 16 vCPUs (AMD EPYC).", "Together these used 15 vCPU-minutes."]}}